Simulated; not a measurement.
{"series": "AlN with 3 X on cation sites and 1 cation vacancy, in a cell of 48 formula units, as a film at 0% strain", "what_changes": "the element X", "about": "These values are gathered from the members' own records, and the series may have further members that aren't given here. A pair of members is compared in the methods that have both. The methods disagree on it if two put it in opposite orders, each by more than any stated margin, and it's otherwise too close to tell if one is within that margin. Signs are counted likewise. A percentage is null where the mean size is within the margin. Agreement between methods doesn't show that they're right.", "quantities": [{"quantity": "the wurtzite phase's gap, in eV", "methods_and_checks": ["DFT, from structures that the learned potential PET-MAD proposed. Each semilocal functional has its own relaxations, and any other method is a single point on those of r²SCAN+rVV10. A film is a bulk cell, strained from its own composition's stress-free wurtzite phase. The gap counts a defect's level. The nearest checks against measurements follow. The HSE06 gap, against AlScN, AlBN, AlYN and ZnMgO films: 12% off on 13 values (mark 10%); the changes are 39% off; 7 of 8 go the right way. This missed our marks."], "members": [{"member": "Hf", "r²SCAN+rVV10": 3.18, "r²SCAN": 3.18, "PBEsol": 2.54, "LDA": 2.68, "HSE06": 3.91}, {"member": "Zr", "r²SCAN+rVV10": 2.86, "r²SCAN": 2.87, "PBEsol": 2.43, "LDA": 2.41, "HSE06": 3.71}, {"member": "Si", "r²SCAN+rVV10": 3.27, "r²SCAN": 3.27, "PBEsol": 2.6, "LDA": 2.86, "HSE06": 4.03}], "agreement": {"margin": 0.03, "all methods": {"on_each_member's_sign": {"agree": 3, "disagree": 0}, "on_each_pair's_order": {"agree": 3, "disagree": 0}}, "r²SCAN against r²SCAN+rVV10": {"on_each_member's_sign": {"agree": 3, "disagree": 0}, "on_each_pair's_order": {"agree": 3, "disagree": 0}, "mean_difference": 0.00333, "mean_absolute_difference_as_percent_of_the_mean_size": 0.1, "mean_absolute_difference_in_changes_between_members_as_percent_of_their_mean_size": 2.4}, "PBEsol against r²SCAN+rVV10": {"on_each_member's_sign": {"agree": 3, "disagree": 0}, "on_each_pair's_order": {"agree": 3, "disagree": 0}, "mean_difference": -0.58, "mean_absolute_difference_as_percent_of_the_mean_size": 18.7, "mean_absolute_difference_in_changes_between_members_as_percent_of_their_mean_size": 58.5}, "LDA against r²SCAN+rVV10": {"on_each_member's_sign": {"agree": 3, "disagree": 0}, "on_each_pair's_order": {"agree": 3, "disagree": 0}, "mean_difference": -0.453, "mean_absolute_difference_as_percent_of_the_mean_size": 14.6, "mean_absolute_difference_in_changes_between_members_as_percent_of_their_mean_size": 22.0}, "HSE06 against r²SCAN+rVV10": {"on_each_member's_sign": {"agree": 3, "disagree": 0}, "on_each_pair's_order": {"agree": 3, "disagree": 0}, "mean_difference": 0.78, "mean_absolute_difference_as_percent_of_the_mean_size": 25.1, "mean_absolute_difference_in_changes_between_members_as_percent_of_their_mean_size": 29.3}}}, {"quantity": "the barrier to uniform reversal by the layered hexagonal structure, in meV per formula unit", "methods_and_checks": ["DFT, from structures that the learned potential PET-MAD proposed. Each semilocal functional has its own relaxations, and any other method is a single point on those of r²SCAN+rVV10. A film is a bulk cell, strained from its own composition's stress-free wurtzite phase. A barrier is its top over the starting state, so it leaves out the larger climb from any lower structure on the way. Barriers have no measured values. The nearest checks against measurements follow, for r²SCAN+rVV10. The steepest slope of a uniform reversal's energy against its polarisation, in stress-free cells, against alloy films' coercive fields: 4.0 times as large on 9 values (mark 50%). This missed our marks. In clamped AlScN it's 6 times. Films switch by nuclei and moving walls. That slope's relative changes, against those of coercive fields: the changes are 39% off; 12 of 14 go the right way. This met our marks."], "members": [{"member": "Hf", "r²SCAN+rVV10": 352.8, "r²SCAN": 358.3, "PBEsol": 316.8, "LDA": 323.2, "HSE06": 351.0}, {"member": "Zr", "r²SCAN+rVV10": 329.8, "r²SCAN": 335.8, "PBEsol": 292.4, "LDA": 296.7, "HSE06": 324.9}, {"member": "Si", "r²SCAN+rVV10": 407.2, "r²SCAN": 412.6, "PBEsol": 370.3, "LDA": 376.9, "HSE06": 404.3}], "agreement": {"margin": 2.0, "all methods": {"on_each_member's_sign": {"agree": 3, "disagree": 0}, "on_each_pair's_order": {"agree": 3, "disagree": 0}}, "r²SCAN against r²SCAN+rVV10": {"on_each_member's_sign": {"agree": 3, "disagree": 0}, "on_each_pair's_order": {"agree": 3, "disagree": 0}, "mean_difference": 5.63, "mean_absolute_difference_as_percent_of_the_mean_size": 1.6, "mean_absolute_difference_in_changes_between_members_as_percent_of_their_mean_size": 0.8}, "PBEsol against r²SCAN+rVV10": {"on_each_member's_sign": {"agree": 3, "disagree": 0}, "on_each_pair's_order": {"agree": 3, "disagree": 0}, "mean_difference": -36.8, "mean_absolute_difference_as_percent_of_the_mean_size": 10.1, "mean_absolute_difference_in_changes_between_members_as_percent_of_their_mean_size": 1.8}, "LDA against r²SCAN+rVV10": {"on_each_member's_sign": {"agree": 3, "disagree": 0}, "on_each_pair's_order": {"agree": 3, "disagree": 0}, "mean_difference": -31.0, "mean_absolute_difference_as_percent_of_the_mean_size": 8.5, "mean_absolute_difference_in_changes_between_members_as_percent_of_their_mean_size": 4.5}, "HSE06 against r²SCAN+rVV10": {"on_each_member's_sign": {"agree": 3, "disagree": 0}, "on_each_pair's_order": {"agree": 3, "disagree": 0}, "mean_difference": -3.2, "mean_absolute_difference_as_percent_of_the_mean_size": 0.9, "mean_absolute_difference_in_changes_between_members_as_percent_of_their_mean_size": 4.0}}}, {"quantity": "the barrier on the lowest free path found, in meV per formula unit", "methods_and_checks": ["DFT, from structures that the learned potential PET-MAD proposed. Each semilocal functional has its own relaxations, and any other method is a single point on those of r²SCAN+rVV10. A film is a bulk cell, strained from its own composition's stress-free wurtzite phase. A barrier is its top over the starting state, so it leaves out the larger climb from any lower structure on the way. On a free path the rows of atoms needn't reverse in step, so its barrier depends on the cell's size. The main method is r²SCAN+rVV10. The other methods have only the saddle that is highest in the main one. Barriers have no measured values. The nearest checks against measurements follow, for r²SCAN+rVV10. The steepest slope of a uniform reversal's energy against its polarisation, in stress-free cells, against alloy films' coercive fields: 4.0 times as large on 9 values (mark 50%). This missed our marks. In clamped AlScN it's 6 times. Films switch by nuclei and moving walls. That slope's relative changes, against those of coercive fields: the changes are 39% off; 12 of 14 go the right way. This met our marks."], "members": [{"member": "Hf", "r²SCAN+rVV10": 80.6, "r²SCAN": 77.2, "PBEsol": 78.5, "LDA": 81.7, "HSE06": 77.7}, {"member": "Zr", "r²SCAN+rVV10": 81.0, "r²SCAN": 78.4, "PBEsol": 78.9, "LDA": 81.2, "HSE06": 78.4}, {"member": "Si", "r²SCAN+rVV10": 71.5, "r²SCAN": 68.0, "PBEsol": 70.1, "LDA": 73.1, "HSE06": 68.4}], "agreement": {"margin": 2.0, "all methods": {"on_each_member's_sign": {"agree": 3, "disagree": 0}, "on_each_pair's_order": {"agree": 2, "disagree": 0, "too_close_to_tell": 1}}, "r²SCAN against r²SCAN+rVV10": {"on_each_member's_sign": {"agree": 3, "disagree": 0}, "on_each_pair's_order": {"agree": 2, "disagree": 0, "too_close_to_tell": 1}, "mean_difference": -3.17, "mean_absolute_difference_as_percent_of_the_mean_size": 4.1, "mean_absolute_difference_in_changes_between_members_as_percent_of_their_mean_size": 9.5}, "PBEsol against r²SCAN+rVV10": {"on_each_member's_sign": {"agree": 3, "disagree": 0}, "on_each_pair's_order": {"agree": 2, "disagree": 0, "too_close_to_tell": 1}, "mean_difference": -1.87, "mean_absolute_difference_as_percent_of_the_mean_size": 2.4, "mean_absolute_difference_in_changes_between_members_as_percent_of_their_mean_size": 7.4}, "LDA against r²SCAN+rVV10": {"on_each_member's_sign": {"agree": 3, "disagree": 0}, "on_each_pair's_order": {"agree": 2, "disagree": 0, "too_close_to_tell": 1}, "mean_difference": 0.967, "mean_absolute_difference_as_percent_of_the_mean_size": 1.2, "mean_absolute_difference_in_changes_between_members_as_percent_of_their_mean_size": 14.7}, "HSE06 against r²SCAN+rVV10": {"on_each_member's_sign": {"agree": 3, "disagree": 0}, "on_each_pair's_order": {"agree": 2, "disagree": 0, "too_close_to_tell": 1}, "mean_difference": -2.87, "mean_absolute_difference_as_percent_of_the_mean_size": 3.7, "mean_absolute_difference_in_changes_between_members_as_percent_of_their_mean_size": 5.3}}}, {"quantity": "the polarisation that reverses by the layered hexagonal structure, in μC/cm²", "methods_and_checks": ["DFT, from structures that the learned potential PET-MAD proposed. Each semilocal functional has its own relaxations, and any other method is a single point on those of r²SCAN+rVV10. A film is a bulk cell, strained from its own composition's stress-free wurtzite phase. The nearest checks against measurements follow, for r²SCAN+rVV10. The polarisation, against the remanent one of AlScN, AlBN, AlYN, AlGdN, GaScN and ZnMgO films: 7% off on 15 values (mark 10%); the changes are 37% off; 6 of 6 go the right way. This met our marks."], "members": [{"member": "Hf", "r²SCAN+rVV10": 128.3, "r²SCAN": 128.2, "PBEsol": 127.1, "LDA": 129.1}, {"member": "Zr", "r²SCAN+rVV10": 125.7, "r²SCAN": 125.7, "PBEsol": 124.2, "LDA": 125.9}, {"member": "Si", "r²SCAN+rVV10": 136.7, "r²SCAN": 136.4, "PBEsol": 135.5, "LDA": 137.7}], "agreement": {"margin": 0.3, "all methods": {"on_each_member's_sign": {"agree": 3, "disagree": 0}, "on_each_pair's_order": {"agree": 3, "disagree": 0}}, "r²SCAN against r²SCAN+rVV10": {"on_each_member's_sign": {"agree": 3, "disagree": 0}, "on_each_pair's_order": {"agree": 3, "disagree": 0}, "mean_difference": -0.133, "mean_absolute_difference_as_percent_of_the_mean_size": 0.1, "mean_absolute_difference_in_changes_between_members_as_percent_of_their_mean_size": 2.7}, "PBEsol against r²SCAN+rVV10": {"on_each_member's_sign": {"agree": 3, "disagree": 0}, "on_each_pair's_order": {"agree": 3, "disagree": 0}, "mean_difference": -1.3, "mean_absolute_difference_as_percent_of_the_mean_size": 1.0, "mean_absolute_difference_in_changes_between_members_as_percent_of_their_mean_size": 2.7}, "LDA against r²SCAN+rVV10": {"on_each_member's_sign": {"agree": 3, "disagree": 0}, "on_each_pair's_order": {"agree": 3, "disagree": 0}, "mean_difference": 0.667, "mean_absolute_difference_as_percent_of_the_mean_size": 0.5, "mean_absolute_difference_in_changes_between_members_as_percent_of_their_mean_size": 7.3}}}]}